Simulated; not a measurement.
{"formula": "Sr0.743Ba0.257O2", "space_group": "I4/mmm", "property": "random alloy", "of": {"alloy": "Sr1-xBaxO2", "x": 0.257}, "method": {"name": "r²SCAN on a special quasirandom cell of 105 atoms, at 0 K and without the entropy of mixing; the gap is HSE06's without spin–orbit coupling, self-consistent on one k-point, plus what a dense mesh adds in the end members, and with degenerate band edges averaged", "program": "The DFT code, and icet 4.0 for the arrangement", "known_error": "In our tests on seven alloys with a gap and no moments, whose interaction parameters were between 0 and 0.25 eV, those lay 0.03 eV from measured or fitted values on average, usually above."}, "notes": ["The distances are means over each shared site's 10 nearest atoms.", "The formation energy is relative to fcc Sr (ferromagnetic in r²SCAN, unlike the real metal; the moments lower that metal by about 8 meV per Sr atom), bcc Ba and O₂ molecules."], "values": {"band_gap_eV": null, "end_members_gaps_in_this_structure_eV": {"SrO2": 4.68, "BaO2": 3.82}, "mixing_energy_meV_per_atom": 7.2, "interaction_parameter_eV_per_shared_site": 0.114, "formation_energy_eV_per_atom": -2.081, "density_g_per_cm3": 4.89, "volume_Å3_per_atom": 14.97, "volume_above_vegards_law_percent": 2.7, "mean_nearest_neighbour_distances_Å": {"Sr–O": 2.68, "Ba–O": 2.75}}, "structure": {"cell": {"a": 3.699, "c": 6.566}, "sites": [[{"Sr": 0.743, "Ba": 0.257}, "2a", 0, 0, 0], ["O", "4e", 0, 0, 0.3934]], "relaxed_in": "r²SCAN", "starting_structure": "one between the relaxed SrO2 and BaO2, both begun in the structure of SrO2, which is a measured one from the Crystallography Open Database"}, "ground_state": {"method": "r²SCAN", "program": "dft", "energy_above_hull_meV_per_atom": 14}, "notes_on_the_results": {"notes": ["Its gap in HSE06 has no value. Taken as they stand, this cell's levels give 5.08 eV, but that is 0.6 eV above the line between the end members' gaps, and so small a cell probably lacks the clusters that would narrow it.", "Among measured and predicted phases the hull is of SrO2 (C2/c) and BaO2 (I4/mmm), and lies 7 meV per atom below the end members in this structure, from which the mixing energy is taken.", "The structure is the supercell's average, in SrO2's symmetry, and the atoms lie up to 0.46 Å from its sites. A learned potential took the relaxation's first steps, and DFT finished it.", "The SrO₂ on the hull lies 9 meV per atom below a measured form, which is in space group I4/mmm (COD 1010114)."]}, "run_times": {"this_property": ["r²SCAN single point, 2 runs (3 atoms): 4 s (200 k-points, spin-polarised) and 4 s (864 k-points) on 4 vCPUs (Intel Xeon 6975P-C).", "r²SCAN relaxation (3 atoms, 200 k-points, 6 steps): 3 s on 4 vCPUs (AMD EPYC 9R45).", "r²SCAN single point with band energies, 2 runs (3 atoms, 200 k-points): 4 s (bands at 10 k-points) and 5 s (bands at 114 k-points) on 4 vCPUs (AMD EPYC).", "The learned potential PET-MAD, first guess at the structure, which DFT may not use (3 atoms): 11 s on 4 vCPUs (AMD EPYC).", "r²SCAN single point, 4 runs (3 atoms): from 5 s to 7 s (both of those: 280 k-points) on 4 vCPUs (AMD EPYC), summing to 24 s.", "r²SCAN relaxation (3 atoms, 200 k-points, 5 steps): 7 s on 4 vCPUs (AMD EPYC).", "r²SCAN relaxation (105 atoms, 2×2×2 k-mesh, 7 steps): 87 s on 16 vCPUs (AMD EPYC).", "r²SCAN single point with band energies, 4 runs (3 atoms): from 4 s (35 k-points, bands at 3 k-points) to 6 s (200 k-points, bands at 105 k-points) on 4 vCPUs (AMD EPYC), summing to 20 s.", "r²SCAN single point with band energies (105 atoms, 1 k-point, bands at 1 k-point): 15 s on 16 vCPUs (AMD EPYC).", "The learned potential PET-MAD, relaxations of the shaken end members, with the choice of their supercell (105 atoms): 67 s on 4 vCPUs (AMD EPYC).", "HSE06 single point with band energies, 4 runs (3 atoms, bands at 3 k-points): from 5 s (128 k-points) to 6 s (35 k-points) on 16 vCPUs (AMD EPYC), summing to 21 s.", "icet and the learned potential PET-MAD, search for a special quasirandom structure, and its relaxation to start DFT from (105 atoms): 2.9 min on 4 vCPUs (AMD EPYC).", "r²SCAN+SOC single point with band energies, 2 runs (3 atoms, 35 k-points, bands at 3 k-points): 5 to 7 s each on 4 vCPUs (AMD EPYC).", "HSE06 single point with unfolded bands (105 atoms, 1 k-point, bands at 1 k-point): 8.4 min on 16 vCPUs (AMD EPYC).", "Together these used 3.2 vCPU-hours.", "Its runs, timed or not, include those on its pure end members."]}}